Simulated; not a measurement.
{"title": "the first reaction of F₂ near the Si–Si back bond of (*Si)(*SiH)₂SiF, on Si(110), with one H on each top Si atom", "sort": "an etchant's first reaction at a bond", "process": "chemical etching, by neutral molecules or atoms in a vacuum, with no ions, light or solvent", "equation": "the surface + F₂(g) → F (on a further H79) + F (on the site's own Si49), with the surface's Si46–Si49 (the named bond) and Si56–H79 parted, which frees HF, with the surface's Si46–Si56 formed", "notation": "A star marks an atom that is bound to the rest of the solid, a dot a dangling bond, and (g) one molecule or atom in the gas.", "surface": "Si(110), with one H on each top Si atom. On the reacting Si atom, F took the place of H.", "molecules": ["F₂, fluorine"], "method": {"slab": "The slab was cut from the bulk crystal, with 5 atomic layers and an H-capped back. The lowest layer and its H are held. For this record DFT relaxed all but the 24 held atoms of the slab's 84 (Si₆₀H₂₃F), in a periodic cell of 11.53 by 10.87 Å at 90° (1.25 nm²) that is 25 Å high. The cell's sides and the held atoms' places were set beforehand, with our DFT code, another plane-wave PAW code.", "dft": "Plane-wave PAW DFT in VASP 6.6.1, with a cutoff of 500 eV, a 2×2 mesh of k-points shifted from Γ by 0.5 and 0.5 of a step, Gaussian smearing of 0.01 eV and a dipole correction. Each gas is one molecule in a box, at the same cutoff. The PAW datasets are VASP's F_GW_new, H_GW and Si, whose projectors are applied in real space on slabs. Structures were converged on r²SCAN+rVV10's own forces, to 0.03 eV/Å unless a doubt says otherwise, by our optimiser, in which a learned potential only chooses the next point. Each energy is then a single point from a fresh start, with its total moment held at a whole number. Where a closed shell on a slab had orbitals that polarise easily, or a narrow gap, a start with opposed moments was tried too, and a triplet if that won, if the gap was narrow or, in r²SCAN+rVV10, if one atom had filled and empty levels close together. A molecule with a small gap was tried at other total moments. Other methods began from r²SCAN+rVV10's moments, and on a slab kept an open shell's total. The lowest state is given, and that search can miss a lower one. The values in HSE06-D3(BJ), rev-vdW-DF2 and RPBE are such single points on r²SCAN+rVV10's structures, and not those methods' own minima or saddles. RPBE has no dispersion term, so can put a state that dispersion binds, as it does a large adsorbed molecule, far too high. Short launches in RPBE start each run, seed its spins, and print the charges of r²SCAN+rVV10's orbitals, which they then hold still. Their energies and forces, of which VASP can warn, aren't used. HSE06's exact exchange is on VASP's coarser grid (PRECFOCK = Fast), which by an estimate puts about 1% of such cases off by 0.02 to 0.05 eV, or over 10% of a small value.", "search": "Paths were searched with the potential PET-MAD (PET-MAD-S 1.6, learned from r²SCAN without spin), with D3(BJ) added. From 3 choices of reacting atoms it relaxed 80 poses with the bonds half made, tried to climb from 16 of them to saddles, and drove the bonds from 10 other starts, and found 10 paths, repeats included. The choices were of these sorts: end on; side on. One of the lowest paths was then tried in DFT. A lower path, or another reaction altogether, may exist. Any barrier between the gas and the path's start wasn't searched for in DFT. Beside those counts, a second search from 40 new starts, with another learned potential, offered DFT no further path. Paths that begin after some other reaction were refused.", "clusters": "A value “on a cluster” is the slab's in HSE06-D3(BJ), plus the named method's less HSE06-D3(BJ)'s on H19F3Si12, which is cut from each structure around the reacting atoms, with H on its 16 cut bonds. A gas is its own cluster. Those runs are PySCF's, all-electron and scalar-relativistic (X2C), with density fitting and no counterpoise correction. The functionals are in x2c-TZVPPall with added diffuse functions, and the VV10 and rVV10 terms are evaluated on densities that were converged without them. Whatever the cluster leaves out, such as most of a molecule's binding by dispersion, stays the hybrid's. As a test of the cut, the change from r²SCAN+rVV10 to HSE06-D3(BJ) in the reaction energy differs by 0.10 eV between cluster and slab, or 2% of that value. In six steps of deposition, ωB97M-V's values on a cluster lay a mean 0.07 eV (6%) from its values on the whole slab in our DFT code, mostly binding more, and 0.19 eV (25%) for one adsorption.", "zero_point_terms": "They are harmonic, from the vibrations of 9 atoms at and around the reacting bonds, with all the others held. DFT's are from central differences of 0.03 Å, which soften the turning of an X–H, so that a free H₂'s or HF's reads up to about 200i cm⁻¹. "}, "known_errors": ["Where 17 saddles from the same search were set against experiments, mostly for small molecules on silicon and metals, r²SCAN+rVV10's energy from the gas was off by 0.38 eV on average (70% of their mean size), and too low in 16. Against seven measured activation energies of eliminations from silanes, halodisilanes and germanes in the gas, r²SCAN+rVV10 with zero-point terms was off by 0.18 eV on average (8%), and missed our mark on the changes between like reactions (0.28 eV off, or about 100% of their mean size). On those molecules ωB97M-V (7%) and CCSD(T) (5%) met our marks. The highest step of one atom's removal didn't predict the measured activation energies of eight whole etches of Si and SiO₂, and missed our mark. Three of those, all by halogens or their atoms, had a stage for which no path to a stable product was found, and the other five were off by 0.8 eV on average (about 80%). These checks, and any counts of repeated searches, are from calculations in our DFT code, another code. The quickest 26 of 28 steps that were searched afresh in both codes had the same sort of outcome, though in one a search found only a part of the path. Their r²SCAN+rVV10 barriers and other energies differed by a mean 0.018 eV (under 2%), and by at most 0.05 eV but for two reaction energies (0.13 and 0.28 eV), whose searches probably found different products. The other 2 weren't compared.", "In a random 44 steps with a whole barrier, a harder search from another seed moved that by a mean 0.04 eV (3%), and lowered no highest saddle by over 0.05 eV, but in two it found only a barrier 0.3 or 0.5 eV (5 or 48%) higher. Of eight with a partial or stray path, it lowered one by 1.05 eV (75% of those barriers' mean). Of 11 with no barrier, it gave a saddle in one. ", "Energies are electronic ones, extrapolated to no smearing, with no zero-point, thermal or entropy terms and no spin–orbit coupling. They hold for this slab and coverage, and the slab's size wasn't varied for this case.", "Only this bond was searched, so the etchant may react more easily at another. "], "doubts": ["Some of these results are doubtful; see the notes after them."], "reacting_bonds": {"mechanism_searched": "A search for the cleavage of just this bond found no path from the whole etchant and surface. So this one asked only for one F–F bond's parting beside it, and the equation tells what followed.", "how_the_search_began": "end on", "bonds_to_break": ["F85–F86"], "pairs_that_the_search_drew_together": ["Si49–F85"]}, "outcome": "No barrier was found along this path. DFT followed it downhill to the reacted state. It starts 0.10 eV below the reactants apart, with the gas's nearest atom 2.9 Å from one of the surface's.", "values": [{"quantity": "barrier from the path's start to its end", "definition": "No saddle was found, in r²SCAN+rVV10. The other methods didn't test that.", "eV": {"r²SCAN+rVV10": 0.0}}, {"quantity": "reaction energy", "definition": "The energy of the path's end less that of the reactants apart. It's negative where the step releases energy. The product is the minimum in which this path ends, and may not be the lowest.", "eV": {"r²SCAN+rVV10": -6.09, "HSE06-D3(BJ)": -5.93, "rev-vdW-DF2": -5.89, "RPBE": -5.55, "ωB97M-V on a cluster": -6.06}, "agreement": "The slab's 3 methods with dispersion agree on the sign, and span 0.20 eV, or 3% of r²SCAN+rVV10's value. RPBE, without dispersion, has the same sign as r²SCAN+rVV10.", "zero_point_term_to_add_eV": {"r²SCAN+rVV10": 0.08}}], "states": {"about": "All of these are r²SCAN+rVV10's, unless a key names another method. An atom's number is its place in the cell, and a bonded neighbour is any atom within about 1.3 times the sum of the covalent radii, which at a saddle can be a mere contact. Energies count from the surface before the step, with any arriving gas far away. Stiff vibrations are the harmonic ones above 1300 cm⁻¹, of the atoms around the reacting bonds alone. A slab's gap and edges are those of the whole thin slab at its k-points, surface states and underside included, so they aren't the material's own. Those points omit Γ, so they can overstate even the slab's gap, and serve only to compare states. Where a molecule has no bound empty level, its LUMO is a state of its box. The dipole is the whole cell's, and is positive where its positive end is on top. Bader's charges are left out where their basins were doubtful, and on a slab with covalent bonds between like atoms, where their signs can mislead. Hirshfeld's are on another scale, and are usually several times smaller. ", "in_order": [{"state": "the surface before the step", "is": "a minimum", "stiff_vibrations_per_cm": [2146, 2149], "bonded_neighbours_Å": {"Si49": "F84 1.62, Si58 2.34, Si56 2.35, Si46 2.35"}, "hirshfeld_charges_e": {"Si49": 0.18}, "gap_eV": {"r²SCAN+rVV10": 2.08, "HSE06-D3(BJ)": 2.51}, "band_edges_from_the_vacuum_eV": {"r²SCAN+rVV10": {"highest_filled": -5.45, "lowest_empty": -3.37}, "HSE06-D3(BJ)": {"highest_filled": -5.7, "lowest_empty": -3.18}}, "dipole_e_Å": -0.1}, {"state": "the arriving gas", "is": "a molecule of F₂", "lengths_Å": {"F85–F86": 1.4}, "bonded_neighbours_Å": {"F85": "F86 1.40", "F86": "F85 1.40"}, "hirshfeld_charges_e": {"F85": 0.0, "F86": 0.0}, "homo_lumo_gap_eV": {"r²SCAN+rVV10": 4.66, "HSE06-D3(BJ)": 7.13}}, {"state": "the path's start", "is": "no minimum, but the point from which DFT's free relaxation began, as the potential's search placed it", "energy_eV": -0.1, "lengths_Å": {"F85–F86": 1.41, "Si49–F85": 3.58}}, {"state": "the path's end", "is": "a minimum", "energy_eV": -6.09, "lengths_Å": {"F85–F86": 2.83, "Si49–F85": 3.39}, "stiff_vibrations_per_cm": [2153, 3631], "bonded_neighbours_Å": {"Si49": "F86 1.59, F84 1.60, Si56 2.32, Si58 2.36", "F85": "H79 0.94", "F86": "Si49 1.59"}, "hirshfeld_charges_e": {"Si49": 0.33, "F85": -0.17, "F86": -0.19}, "gap_eV": {"r²SCAN+rVV10": 1.88, "HSE06-D3(BJ)": 2.31}, "dipole_e_Å": -0.24, "other_bonds_since_the_reactants": "Si46–Si56, Si49–F86 and H79–F85 formed, and Si46–Si49 and Si56–H79 parted"}]}, "structures": {"about": "Positions in Å of the reacting groups and the atoms that hold them, with the vacuum along +z. The minima and saddles are r²SCAN+rVV10's. The slab is periodic in its plane, so two bonded atoms may be printed a cell apart.", "the path's start": "Si46 5.77 2.72 12.95; Si49 5.78 4.10 14.86; Si56 3.85 5.43 14.88; Si58 7.70 5.44 14.88; H79 3.85 6.30 16.10; F84 5.78 3.13 16.16; F85 5.82 5.51 18.15; F86 6.74 4.88 19.00", "the path's end": "Si46 5.51 2.94 13.00; Si49 6.01 4.85 15.98; Si56 4.35 4.73 14.36; Si58 8.02 5.64 15.04; H79 2.69 7.51 16.31; F84 6.20 3.36 16.54; F85 3.22 6.74 16.40; F86 5.72 5.73 17.28"}, "notes_on_the_results": {"doubts": ["By the path's end, Si46–Si49 and Si56–H79 parted too. The search didn't ask for that, and the energies include it."]}, "run_times": ["search for the step's paths with the learned potential PET-MAD and D3(BJ), 2 runs (86 atoms): 573 to 5,903 s each on 16 vCPUs (AMD EPYC, Intel Xeon).", "starts for a second search with the learned potential PET-MAD and D3(BJ), 2 runs (86 atoms): 291 to 373 s each on 8 vCPUs (AMD EPYC).", "searches for saddles and their ends with a learned potential, and not DFT, 2 runs (86 atoms): 35 to 346 s each on one shared H100.", "search for the lowest product with the learned potential PET-MAD and D3(BJ) (86 atoms): 289 s on 16 vCPUs (AMD EPYC).", "single points of a molecule or a capped cluster in HSE06-D3(BJ), ωB97M-V, r²SCAN+rVV10, in a triple-zeta basis, in PySCF, 2 runs (32 to 34 atoms): 316 to 638 s each on 16 vCPUs (AMD EPYC, Intel Xeon).", "single points of a molecule or a capped cluster in HSE06-D3(BJ), ωB97M-V, r²SCAN+rVV10, in a triple-zeta basis, in PySCF (2 atoms): 13 s on 8 vCPUs (AMD EPYC).", "search for open lines to the bond with the learned potential PET-MAD and D3(BJ) (86 atoms): 407 s on 16 vCPUs (AMD EPYC).", "search for an intact product with the learned potential PET-MAD and D3(BJ) (86 atoms): 287 s on 16 vCPUs (AMD EPYC)."]}